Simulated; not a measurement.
{"formula": "C12H8BrCuN2", "space_group": "P-1", "property": "relaxed structure and formation energy", "method": {"name": "r²SCAN+rVV10", "program": "dft", "known_error": "On molecular and organic crystals with hydrogen in our tests, none with a Hubbard U, it put 14 formation energies 0.1 eV per atom below their measured enthalpies, and made volumes 5% too small, on average. Its competing phases and elements may have used any of our builds. Put on one zero, their energies agreed within 0.13 meV per atom in nine of ten, but about one magnetic run in fifty ended in another state."}, "notes": ["The hull is built from a list of measured and predicted phases of these elements, in the same method. Most of those were relaxed by a learned potential and then loosely by DFT, which in a few left the potential's cell as it was.", "In our tests the cohesive energies of 22 transition metals missed by 0.4 eV per atom on average, and a compound carries its elements' errors in proportion.", "The formation energy leaves out zero-point energy, which matters with so much hydrogen.", "An organic compound can lie far above the hull and still keep, since its bonds change only over high barriers.", "The groups are judged by their atoms' distances, and leave out bonds to metals.", "A label such as N1 counts that element's sites, in the structure's order.", "The formation energy is relative to N₂ molecules, H₂ molecules, fcc Cu, graphite and solid Br₂.", "Our list of phases has no other structure of this formula, so none was compared.", "r²SCAN binds monovalent Cu in halides too weakly against divalent Cu and the metal, by 0.3 to 0.5 eV for each Cu atom in our tests against measurement. So it makes the real CuCl, CuBr and CuI unstable, and halides with less Cu too stable.", "r²SCAN+rVV10 puts Cu's and Ag's filled d levels too high, so such a compound's gap is typically 0.6 to 1.1 eV too narrow, and can close."], "structure": {"cell": {"a": 7.119, "b": 8.788, "c": 9.349, "alpha": 83.82, "beta": 82.63, "gamma": 71.26}, "sites": [["N", "2i", 0.1564, 0.3456, 0.2699], ["N", "2i", 0.3148, 0.1987, 0.9267], ["H", "2i", 0.0716, 0.7546, 0.6975], ["H", "2i", 0.129, 0.0572, 0.9633], ["H", "2i", 0.1581, 0.3128, 0.6864], ["H", "2i", 0.3055, 0.8745, 0.7703], ["H", "2i", 0.3866, 0.4432, 0.2574], ["H", "2i", 0.4053, 0.0697, 0.3848], ["H", "2i", 0.4004, 0.4214, 0.5252], ["H", "2i", 0.4786, 0.6788, 0.121], ["Cu", "2i", 0.1529, 0.356, 0.0611], ["C", "2i", 0.0278, 0.2654, 0.5067], ["C", "2i", 0.032, 0.2815, 0.356], ["C", "2i", 0.1177, 0.7935, 0.4101], ["C", "2i", 0.162, 0.3182, 0.5699], ["C", "2i", 0.2521, 0.8348, 0.3421], ["C", "2i", 0.2591, 0.0733, 0.8978], ["C", "2i", 0.2873, 0.3934, 0.3314], ["C", "2i", 0.294, 0.3805, 0.4798], ["C", "2i", 0.3571, 0.9735, 0.7884], ["C", "2i", 0.4156, 0.8727, 0.262], ["C", "2i", 0.4772, 0.2221, 0.8506], ["C", "2i", 0.481, 0.9979, 0.2951], ["Br", "2i", 0.2043, 0.6211, 0.9665]], "relaxed_in": "r²SCAN+rVV10", "before_relaxation": {"source": "a measured one from the Crystallography Open Database", "space_group": "P-1", "cell": {"a": 7.231, "b": 8.992, "c": 9.418, "alpha": 84.67, "beta": 81.7, "gamma": 73.31}, "sites": [["N", "2i", 0.1571, 0.3501, 0.2697], ["N", "2i", 0.3113, 0.2074, 0.926], ["H", "2i", 0.0661, 0.7385, 0.6837], ["H", "2i", 0.1523, 0.0601, 0.9586], ["H", "2i", 0.1708, 0.3082, 0.6675], ["H", "2i", 0.3251, 0.8896, 0.7845], ["H", "2i", 0.3858, 0.4294, 0.2669], ["H", "2i", 0.4037, 0.0592, 0.3566], ["H", "2i", 0.4036, 0.4008, 0.5115], ["H", "2i", 0.487, 0.6812, 0.1302], ["Cu", "2i", 0.139, 0.3733, 0.0563], ["C", "2i", 0.0281, 0.2729, 0.5054], ["C", "2i", 0.0291, 0.2917, 0.3576], ["C", "2i", 0.122, 0.784, 0.4078], ["C", "2i", 0.1682, 0.3167, 0.5665], ["C", "2i", 0.2516, 0.8244, 0.3399], ["C", "2i", 0.2627, 0.081, 0.902], ["C", "2i", 0.293, 0.3891, 0.3281], ["C", "2i", 0.3036, 0.3732, 0.4741], ["C", "2i", 0.3649, 0.9784, 0.7988], ["C", "2i", 0.4164, 0.8645, 0.257], ["C", "2i", 0.4727, 0.232, 0.8499], ["C", "2i", 0.4743, 0.9922, 0.283], ["Br", "2i", 0.2057, 0.625, 0.962]]}}, "values": {"formation_energy_eV_per_atom": 0.082, "energy_above_hull_meV_per_atom": 307, "cohesive_energy_eV_per_atom": 5.18, "band_gap_eV": 1.15, "gap_is_direct": true, "least_direct_gap_eV": 1.15, "density_g_per_cm3": 1.96, "volume_Å3_per_atom": 11.42, "magnetic_order": "none", "covalent_groups_of_non_metals_per_formula_unit": {"C12H8N2": 1}, "dimensions_of_bonding": 1, "is_polar": false, "nearest_neighbours_Å": {"H–C": 1.08, "C–C": 1.21, "N–C": 1.34, "N–Cu": 1.95, "Cu–Br": 2.52}, "neighbours": {"N1 and N2": "2 C at 1.34 to 1.35 Å (118° apart) and 1 Cu at 1.95 Å", "H1, H2, H3, H4, H5, H6, H7 and H8": "1 C at 1.08 to 1.09 Å", "Cu": "2 N at 1.95 Å (128° apart) and 2 Br at 2.52 and 2.53 Å [CuN₂Br₂ tetrahedron, angles 103 to 128°]", "C1 and C10": "3 C at 1.40 to 1.41 Å", "C2, C6, C7 and C11": "1 H at 1.08 to 1.09 Å, 1 N at 1.34 to 1.35 Å and 1 C at 1.38 to 1.40 Å (N–C–C 122 to 123°)", "C3 and C5": "2 C (1 at 1.21 and 1 at 1.41 Å) (176° apart)", "C4, C8, C9 and C12": "1 H at 1.08 Å and 2 C at 1.38 to 1.40 Å (C–C–C 118 to 120°)", "Br": "2 Cu at 2.52 and 2.53 Å (73° apart)"}, "shortest_distances_of_other_pairs_Å": {"Cu–Cu": 2.99}, "lowest_mixture_of_other_formulas": [{"formula": "C", "share_of_atoms": 0.49}, {"formula": "NH4Br", "space_group": "P-43m", "share_of_atoms": 0.25, "formation_energy_eV_per_atom": -0.6, "structure_is_from": "the Materials Project"}, {"formula": "NH3", "space_group": "P2_13", "share_of_atoms": 0.167, "formation_energy_eV_per_atom": -0.365, "structure_is_from": "the Materials Project"}, {"formula": "CH4", "space_group": "I-43m", "share_of_atoms": 0.052, "formation_energy_eV_per_atom": -0.258, "structure_is_from": "the Materials Project"}, {"formula": "Cu", "share_of_atoms": 0.042}], "energy_above_that_mixture_meV_per_atom": 307}, "measured": ["Measured at 173 K: a = 7.231 Å, b = 8.992 Å, c = 9.418 Å, α = 84.67°, β = 81.70° and γ = 73.31° (Bosch and Barnes, New Journal of Chemistry, 2001; COD 7051214). The relaxed volume is 5.5% smaller. In the measured cell, the relaxed fractional coordinates put every atom but H within 0.17 Å of its measured place, and every H within 0.30 Å. A measured place of H is often rough, above all where it was found with X-rays, which hardly see H and put it too near the atom that it is bonded to.", "Measured: volume 12.07 Å³/atom (173 K, diffraction)."], "notes_on_the_results": {"notes": ["DFT reaches this structure both by itself and after a learned potential has taken the relaxation's first steps. No distortion of lower symmetry was looked for, except any that an order of spins or orbitals brings, so the crystal may be unstable against one.", "Its volume ends 5% smaller than in the measured structure from which it began. The calculation leaves out thermal and zero-point expansion.", "Through its 2 N and 2 Br, Cu shares an edge with 1 Cu. That count leaves out C.", "The strongest bonds, judged by their lengths, form chains, and the shortest contact between those is H–H at 2.26 Å. Between atoms other than H it is N–C at 3.19 Å.", "No moments survive from a start with parallel spins.", "The band gap is direct, at Γ. The valence bands are as high at the zone-boundary point k = (0, 0, 0.5), to within 0.01 eV. Here k is in the reciprocal axes of the conventional cell."]}, "run_times": {"relaxation_and_ground_state": ["The learned potential PET-MAD, first guess at the structure, which DFT may not use (48 atoms): 29 s on 4 vCPUs (AMD EPYC).", "r²SCAN+rVV10 single point, 2 runs (48 atoms, spin-polarised): 14 s (18 k-points) and 17 s (24 k-points) on 16 vCPUs (AMD EPYC).", "r²SCAN+rVV10 relaxation, 5 runs (48 atoms): from 12 s (24 k-points, 2 steps) to 50 s (18 k-points, 14 steps) on 16 vCPUs (AMD EPYC), summing to 2.3 min.", "r²SCAN+rVV10 single point with band energies, 2 runs (48 atoms, 24 k-points): 13 s (bands at 14 k-points) and 29 s (bands at 107 k-points) on 16 vCPUs (AMD EPYC).", "Together these used 59 vCPU-minutes."]}}